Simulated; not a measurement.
{"formula": "Ba2UPuO6", "space_group": "I4/m", "property": "refractive index and optical absorption", "method": {"name": "r²SCAN+U by independent particles, moved to HSE06's gap, without excitons, local fields, phonons or spin–orbit coupling", "program": "dft", "known_error": "In our test on PbTe, whose gap spin–orbit coupling nearly closes, this method falsely made it a solar cell of 28% efficiency."}, "notes": ["Spin–orbit coupling, which is left out, splits a partly filled f shell, and may change the gap and this spectrum markedly.", "The onsets share the error of HSE06's gap. We have no test on such magnets, and in our tests on four magnetic dioxides of actinides HSE06 missed the measured gap by 0.3 eV on average.", "The remaining notes are on the crystal's structure and ground state.", "A partly filled 5f shell has several states in r²SCAN, and a calculation can end in one that is up to 0.1 eV per atom above the lowest, with another gap and another ranking of the magnetic orders.", "The ground state's moments on uranium and plutonium are the spins alone, without the orbital moments that spin–orbit coupling brings. The real moments on uranium and plutonium, and their order, may be quite different, or they may vanish.", "r²SCAN puts the filled 5f levels of plutonium too high and the empty ones too low, so the real gap may be much wider than r²SCAN's, as it was by 1.5 to 2 eV in our tests of three dioxides.", "The ground state's two gaps alone don't show whether spin–orbit coupling has inverted the bands.", "With spin–orbit coupling a gap in r²SCAN+U is usually too narrow, unless the bands are inverted, so it needn't be nearer the real one than the gap without.", "r²SCAN+U can choose the wrong magnetic order, or give one to a crystal that really has none."], "caution": "Some of these results are doubtful; see the notes after them.", "values": {"refractive_index_at_long_wavelengths": 2.11, "electronic_permittivity": 4.47, "refractive_index_at_589_nm": 2.24, "refractive_index_at_589_nm_by_polarisation": {"across c": 2.23, "along c": 2.25}, "birefringence_at_long_wavelengths": 0.055, "birefringence_at_589_nm": 0.087, "abbe_number": null, "onset_of_direct_absorption_at_1_per_μm_eV": 2.73, "onset_above_band_gap_eV": 0.38, "onset_of_direct_absorption_at_10_per_μm_eV": 2.99, "direct_absorption_at_589_nm_per_μm": 0, "efficiency_of_an_ideal_solar_cell_0.5_μm_thick_by_direct_absorption_percent": 7.5}, "structure": {"cell": {"a": 6.189, "c": 8.942}, "sites": [["Ba", "4d", 0, 0.5, 0.25], ["U", "2a", 0, 0, 0], ["Pu", "2b", 0, 0, 0.5], ["O", "4e", 0, 0, 0.2422], ["O", "8h", 0.1795, 0.3002, 0]], "relaxed_in": "r²SCAN+U (U = 1 eV on uranium)", "starting_structure": "a calculated one from the Alexandria database"}, "ground_state": {"method": "r²SCAN+U", "program": "dft", "energy_above_hull_meV_per_atom": 0, "magnetic_order": "ferromagnetic", "kind_of_order_is_decided_in_this_method": false}, "notes_on_the_results": {"notes": ["Spin–orbit coupling takes much of r²SCAN+U's gap, so this spectrum, which lacks it, may be far from the real one.", "Every transition is moved up by 1.75 eV, which makes the least direct gap 2.49 eV, as in HSE06. The band gap in HSE06 is 2.35 eV, and without phonons nothing is absorbed between the two.", "The transition across r²SCAN+U's least direct gap, at Γ, is forbidden or nearly so: its Kane energy 2|p|²/m is under 0.01 eV. No transition at that point up to 3.0 eV higher has a mean Kane energy of 1 eV.", "Some polarisation reaches 1 per μm at 2.70 eV, and at 2.79 eV all of them do, a spread of 0.09 eV. By axis, it is first reached at 2.75 eV across c and 2.70 eV along c.", "Up to 9 eV, the mean ε₂, smoothed by 0.1 eV, has peaks of 4.1 at 3.4 eV and 0.78 at 5.3 eV.", "The mean index rises by 0.1636 from 656 to 486 nm, for an Abbe number of 7.6, which doesn't count, since the crystal absorbs at or near those wavelengths.", "Sunlight (AM1.5G) offers 8.2 mA/cm² above the band gap of 2.35 eV, of which a film 500 nm thick on a mirror, with no reflection at its front, absorbs 4.0 by direct transitions. With only the radiative loss of a perfect absorber with that gap, a film's efficiency would be 7.5%. That is as uncertain as the absorption near the edge.", "The shift exceeds the gap that it corrects, so the strength of the absorption near the edge is uncertain. Where that absorption is strong, the index is uncertain too, even at long wavelengths. In a magnet one shift for all transitions is crude, and those within an ion's own shell, which colour many such crystals, are missing. Its magnetic order, with its orbitals, has less symmetry than the given structure, and so adds to any difference between polarisations. Domains, or warmth, would average that part out. With uranium and Pu, spin–orbit coupling could lower the edge by anything from almost nothing to about 1.2 eV, and no value from this spectrum is corrected for that. If p, d or f levels of uranium and Pu form a band edge, spin–orbit coupling mixes them, which can brighten a weak or forbidden transition, though not one that parity forbids, and can shrink the spread between polarisations. r²SCAN+U misplaces the f levels of uranium and Pu, so the transitions from or to them are unreliable.", "The order of its spins splits polarisations that the given structure makes alike, so the spread of the onsets is unsure, and the birefringence may owe something to that order.", "The remaining notes are on the crystal's structure and ground state.", "One compound that might be among its lowest competing phases, Ba₁₇U₁₁O₄₂ (from the Materials Project, space group P-1, with 70 atoms in its primitive cell), went uncalculated, so the energy above the hull may be too low.", "Learned potentials relaxed some other structures of this formula and put them higher, and DFT didn't calculate them, so one may still be lower.", "A distortion to a lower symmetry strains the crystal by up to 0.2% and shifts atoms by up to 0.01 Å, which is averaged out in the structure that is given."]}, "run_times": {"this_property": ["HSE06 single point with band energies, 2 runs (10 atoms, 48 k-points, bands at 6 k-points, spin-polarised): 2.6 to 3.4 min each on 16 vCPUs (AMD EPYC).", "PBEsol+U single point, 2 runs (10 atoms, 16 k-points, spin-polarised): 18 to 31 s each on 4 vCPUs (Intel Xeon).", "PBEsol+U search for the lowest filling of the orbitals (10 atoms, 16 k-points, spin-polarised, light settings): 2.7 min on 4 vCPUs (Intel Xeon).", "r²SCAN+U single point with independent-particle optics, 2 runs (10 atoms, 6×6×6 k-mesh, spin-polarised): 94 s (1 k-point for the optics, 49 empty bands) and 17 min (69 empty bands, k·p interpolation between the k-points) on 16 vCPUs (Intel Xeon).", "Together these used 6.7 vCPU-hours."]}}